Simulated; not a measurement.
{"formula": "Y3Ga2Al", "space_group": "Pnma", "property": "Bader charges", "method": {"name": "r²SCAN, with Bader's analysis of the density", "program": "our DFT code", "known_error": "In our tests on over 100 crystals, our DFT code's and VASP's mean charges of an element differed by 0.01 e in the median, and by about 0.3 e at most, in perchlorates, where our DFT code's match a calculation with all the electrons."}, "notes": ["Sites are numbered by element in the order of the structure's list, and are given only where an element's atoms differ by 0.05 e or more.", "A Bader charge is not an oxidation state: in a salt it's usually smaller, and in an alloy it also counts how the atoms share the space.", "Our own script averages the atoms' charges, and gives any maximum of the density on a bond between two like atoms of a non-metal or metalloid to those atoms.", "Electrons between the atoms, as in an electride, count as an atom's unless the density has a maximum there."], "caution": "The crystal's structure or ground state is in some doubt; see the notes after the results.", "structure": {"cell": {"a": 11.767, "b": 4.277, "c": 11.572}, "sites": [["Y", "4c", 0.0582, 0.25, 0.12], ["Y", "4c", 0.2036, 0.25, 0.8059], ["Y", "4c", 0.3694, 0.25, 0.0701], ["Ga", "4c", 0.3094, 0.25, 0.5023], ["Ga", "4c", 0.4796, 0.25, 0.8205], ["Al", "4c", 0.1318, 0.25, 0.3715]], "relaxed_in": "r²SCAN", "starting_structure": "a calculated one from the Alexandria database"}, "values": {"mean_charges_e": {"Y": 1.49, "Ga": -2.17, "Al": -0.11}, "charges_of_unlike_sites_e": {"Y1": 1.53, "Y2": 1.44, "Y3": 1.48, "Ga1": -2.22, "Ga2": -2.13}, "mean_basin_volumes_Å3": {"Y": 18.7, "Ga": 34.4, "Al": 20.7}}, "ground_state": {"method": "r²SCAN", "program": "our DFT code", "energy_above_hull_meV_per_atom": 55, "magnetic_order": "ferromagnetic", "kind_of_order_is_decided_in_this_method": false}, "notes_on_the_results": {"notes": ["The remaining notes are on the crystal's structure and ground state.", "The magnetic order is undecided, since the lowest states are too close to rank with confidence. DFT often gives a metal weak moments that the real one lacks, so this one's may not be real."]}, "run_times": {"this_property": ["Our DFT code, r²SCAN single point with Bader charges (24 atoms, 144 k-points, spin-polarised): 3.4 min on 16 vCPUs (Intel Xeon)."]}}